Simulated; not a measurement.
{"formula": "KAuUSe3", "space_group": "Cmcm", "property": "magnetic ordering temperature, exchange couplings and magnons", "method": {"name": "r²SCAN+rVV10 fit to collinear orders' energies, with a classical Monte Carlo", "program": "The DFT code and UppASD 6.0.2", "known_error": "Our tests had too few crystals with such spins to give its error."}, "notes": ["These values belong to the calculated collinear order, which may well not be the real one, and another order would have others.", "The couplings are from the energies of collinear orders, with the relaxed crystal held. 12 runs were made, in cells of up to 24 atoms. The k-meshes have 32 to 81 points.", "The Curie–Weiss temperature is much rougher than an ordering temperature, and can have the wrong sign where couplings compete.", "With the same couplings, quantum spins S would have mean-field and Curie–Weiss temperatures (S + 1)/S times as large as these classical ones.", "The remaining notes are on the crystal's structure and ground state.", "A partly filled 5f shell has several states in r²SCAN, and a calculation can end in one that is up to 0.1 eV per atom above the lowest, with another gap and another ranking of the magnetic orders.", "The ground state's moments on uranium are the spins alone, without the orbital moments that spin–orbit coupling brings. The real moments on uranium, and their order, may be quite different, or they may vanish.", "r²SCAN puts the filled 5f levels of uranium too high and the empty ones too low, so the real gap may be much wider than r²SCAN's.", "The ground state's two gaps alone don't show whether spin–orbit coupling has inverted the bands.", "With spin–orbit coupling a gap in r²SCAN+rVV10 is usually too narrow, unless the bands are inverted, so it needn't be nearer the real one than the gap without.", "r²SCAN+rVV10 can choose the wrong magnetic order, or give one to a crystal that really has none."], "caution": "Some of these results are doubtful; see the notes after them.", "structure": {"cell": {"a": 4.154, "b": 14.439, "c": 10.716}, "sites": [["K", "4c", 0, 0.2493, 0.25], ["Au", "4c", 0, 0.543, 0.25], ["U", "4a", 0, 0, 0], ["Se", "4c", 0, 0.9276, 0.25], ["Se", "8f", 0, 0.3657, 0.546]], "relaxed_in": "r²SCAN+rVV10", "starting_structure": "a calculated one from the Open Quantum Materials Database"}, "values": {"curie_temperature_K": null}, "ground_state": {"method": "r²SCAN+rVV10", "program": "dft", "energy_above_hull_meV_per_atom": 0, "magnetic_order": "ferromagnetic", "kind_of_order_is_decided_in_this_method": false}, "notes_on_the_results": {"notes": ["Those differ slightly, which adds to the error of any difference between the runs, and can by itself fail a check.", "The fit is too poor for any of the figures below to be given as a value. Such a misfit comes from couplings of more than two spins, from orbitals that are filled differently in different orders, or from longer couplings than could be fitted.", "They are fitted to E = −Σ J e·e over pairs of unit vectors, so a positive J favours parallel spins. There are 4 couplings, out to 7.5 Å, which take in those of longer bonds. Of the couplings, 1 is too small to tell from none, and taken as none. The model lacks a coupling between spins two steps apart along a row of neighbours, at 8.3 Å, which no order in a merely doubled cell can show. The fit misses the energies by 7.3 meV per spin, where those energies span 92 meV per spin. The spins are U 2.0 μB, by the orders' net moments. Spin–orbit coupling is left out, and the functional describes the f moments of U badly, so what follows may be far from the truth.", "The chief couplings in meV, each with the first atom's number of such neighbours: U–U −19.8 (2 at 4.15 Å), +24.0 (2 at 5.36 Å), +9.9 (4 at 6.78 Å).", "All of one atom's couplings add up to: U +47.9 meV.", "Cooled in UppASD, the model ends in a spiral or canted state, 0.10 meV per spin below this order. That gain is 0.4% of the cooled state's energy. In that state the U–U pairs at 4.15 Å that are parallel in this order have a mean cosine of −0.98, and the U–U pairs at 6.78 Å that are parallel in this order have a mean cosine of −0.98. The gain is under twice what the fit misses its own energies by, so it doesn't show which state is really lower.", "In a classical Monte Carlo (UppASD) the cooled state orders at 12 K, against 186 K in mean field. That state isn't the collinear order that was calculated. In two directions or three the order has next to no stiffness against a slow twist, since its couplings are weak there, or cancel. The Monte Carlo's figure then rests on what little holds the order together, and on the shape of the sample that was simulated, so it isn't given as a value. Whether and where the real crystal orders would also depend on quantum fluctuations and on the anisotropy, which is left out. The Curie–Weiss temperature is +185 K for these classical spins.", "The remaining notes are on the crystal's structure and ground state.", "The magnetic order is undecided, since the lowest states are too close to rank with confidence."]}, "run_times": {"this_property": ["r²SCAN+rVV10 single point, 3 runs (spin-polarised): from 73 s (12 atoms, 81 k-points) to 1.8 min (24 atoms, 40 k-points) on 16 vCPUs (Intel Xeon), summing to 4.3 min.", "r²SCAN+rVV10 single point, 9 runs (spin-polarised): from 30 s (24 atoms, 40 k-points) to 1.9 min (24 atoms, 32 k-points) on 16 vCPUs (Intel Xeon), summing to 7.6 min.", "UppASD, classical Heisenberg Monte Carlo temperature scan with the model's ground state (2 spins and 8 couplings per cell, supercells of some thousands of spins): 67 s on 16 vCPUs (AMD EPYC).", "Together these used 3.5 vCPU-hours."]}}